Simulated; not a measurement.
{"formula": "C16H24Br2N4O2S2", "space_group": "P-1", "property": "relaxed structure and formation energy", "method": {"name": "r²SCAN+rVV10", "program": "dft", "known_error": "On molecular and organic crystals with hydrogen in our tests, none with a Hubbard U, it put 14 formation energies 0.1 eV per atom below their measured enthalpies, and made volumes 5% too small, on average. Its competing phases and elements may have used any of our builds. Put on one zero, their energies agreed within 0.13 meV per atom in nine of ten, but about one magnetic run in fifty ended in another state."}, "notes": ["The hull is built from a list of measured and predicted phases of these elements, in the same method. Most of those were relaxed by a learned potential and then loosely by DFT, which in a few left the potential's cell as it was.", "The formation energy leaves out zero-point energy, which matters with so much hydrogen, and in our tests those of compounds rich in N–H bonds lay 0.06 to 0.19 eV per atom below their measured enthalpies.", "The cohesive energy is relative to free atoms, and not to free molecules.", "An organic compound can lie far above the hull and still keep, since its bonds change only over high barriers.", "The groups are judged by their atoms' distances, and leave out bonds to metals.", "A label such as C1 counts that element's sites, in the structure's order.", "The formation energy is relative to graphite, H₂ molecules, O₂ molecules, N₂ molecules, orthorhombic S₈ and solid Br₂.", "Our list of phases has no other structure of this formula, so none was compared.", "In a crystal of molecules, the gap in r²SCAN+rVV10 was typically 35 to 45% narrower than by G₀W₀ in our tests."], "structure": {"cell": {"a": 7.216, "b": 8.222, "c": 8.893, "alpha": 74.96, "beta": 85.26, "gamma": 77.22}, "sites": [["C", "2i", 0.0741, 0.1411, 0.4176], ["C", "2i", 0.1061, 0.8341, 0.5125], ["C", "2i", 0.1108, 0.3874, 0.7314], ["C", "2i", 0.1812, 0.9748, 0.4293], ["C", "2i", 0.1644, 0.2185, 0.8451], ["C", "2i", 0.1745, 0.0586, 0.8281], ["C", "2i", 0.2828, 0.9831, 0.0758], ["C", "2i", 0.3709, 0.944, 0.3449], ["H", "2i", 0.015, 0.4804, 0.7848], ["H", "2i", 0.0399, 0.3717, 0.634], ["H", "2i", 0.1339, 0.2507, 0.356], ["H", "2i", 0.1388, 0.0244, 0.7264], ["H", "2i", 0.1898, 0.705, 0.5213], ["H", "2i", 0.2372, 0.4394, 0.6867], ["H", "2i", 0.2452, 0.7975, 0.9613], ["H", "2i", 0.2996, 0.5358, 0.0598], ["H", "2i", 0.3426, 0.5767, 0.88], ["H", "2i", 0.3703, 0.7497, 0.2259], ["H", "2i", 0.4265, 0.0624, 0.3082], ["H", "2i", 0.4744, 0.8452, 0.4199], ["O", "2i", 0.2441, 0.6007, 0.959], ["N", "2i", 0.2396, 0.9282, 0.9568], ["N", "2i", 0.3559, 0.8806, 0.2081], ["S", "2i", 0.2374, 0.2054, 0.0319], ["Br", "2i", 0.4201, 0.4483, 0.3025]], "relaxed_in": "r²SCAN+rVV10", "before_relaxation": {"source": "a measured one from the Crystallography Open Database", "space_group": "P-1", "cell": {"a": 7.507, "b": 8.43, "c": 9.139, "alpha": 73.22, "beta": 85.38, "gamma": 74.94}, "sites": [["C", "2i", 0.0708, 0.133, 0.4121], ["C", "2i", 0.0995, 0.8331, 0.5161], ["C", "2i", 0.1335, 0.3653, 0.7212], ["C", "2i", 0.1718, 0.9667, 0.4269], ["C", "2i", 0.1803, 0.1971, 0.8395], ["C", "2i", 0.1894, 0.0418, 0.8283], ["C", "2i", 0.2762, 0.9637, 0.0786], ["C", "2i", 0.3529, 0.9271, 0.3441], ["H", "2i", 0.0317, 0.4411, 0.7564], ["H", "2i", 0.1003, 0.3494, 0.6281], ["H", "2i", 0.1176, 0.2234, 0.3533], ["H", "2i", 0.1636, 0.0218, 0.7383], ["H", "2i", 0.1657, 0.7205, 0.5276], ["H", "2i", 0.2384, 0.4137, 0.7029], ["H", "2i", 0.2491, 0.8056, 0.9693], ["H", "2i", 0.293, 0.53, 0.041], ["H", "2i", 0.334, 0.579, 0.888], ["H", "2i", 0.3635, 0.7536, 0.2285], ["H", "2i", 0.3973, 0.03, 0.3071], ["H", "2i", 0.4432, 0.8424, 0.4149], ["O", "2i", 0.2458, 0.591, 0.9525], ["N", "2i", 0.2408, 0.9112, 0.9622], ["N", "2i", 0.3348, 0.8624, 0.2151], ["S", "2i", 0.2377, 0.1834, 0.0265], ["Br", "2i", 0.4133, 0.4347, 0.2974]]}}, "values": {"formation_energy_eV_per_atom": -0.225, "energy_above_hull_meV_per_atom": 158, "cohesive_energy_eV_per_atom": 4.49, "band_gap_eV": 3.46, "gap_is_direct": true, "least_direct_gap_eV": 3.46, "density_g_per_cm3": 1.77, "volume_Å3_per_atom": 9.94, "magnetic_order": "none", "covalent_groups_of_non_metals_per_formula_unit": {"C16H20N4S2": 1, "H2O": 2}, "dimensions_of_bonding": 0, "is_polar": false, "nearest_neighbours_Å": {"H–O": 0.98, "H–N": 1.03, "C–H": 1.08, "C–N": 1.33, "C–C": 1.35, "C–S": 1.73, "H–Br": 2.27}, "neighbours": {"C1 and C2": "1 H at 1.08 to 1.09 Å and 2 C at 1.39 to 1.40 Å (C–C–C 120°)", "C3": "3 H at 1.09 Å and 1 C at 1.48 Å", "C4": "3 C (2 at 1.40 and 1 at 1.51 Å)", "C5": "2 C at 1.35 and 1.48 Å (130° apart) and 1 S at 1.75 Å", "C6": "1 H at 1.08 Å, 1 C at 1.35 Å and 1 N at 1.38 Å (C–C–N 114°)", "C7": "2 N at 1.33 and 1.34 Å (125° apart) and 1 S at 1.73 Å", "C8": "2 H at 1.09 and 1.10 Å (109° apart), 1 N at 1.46 Å and 1 C at 1.51 Å (N–C–C 111°)", "H1, H2, H3, H4, H5, H6, H11 and H12": "1 C at 1.08 to 1.10 Å", "H7": "1 N at 1.06 Å, facing 1 O at 1.63 Å (N–H···O 176°)", "H8 and H9": "1 O at 0.98 Å, facing 1 Br at 2.27 Å (O–H···Br 167 to 173°)", "H10": "1 N at 1.03 Å, facing 1 Br at 2.35 Å (N–H···Br 172°)", "O": "2 H at 0.98 Å (106° apart)", "N1 and N2": "1 H at 1.03 to 1.06 Å and 2 C at 1.33 to 1.46 Å (C–N–C 114 to 123°)", "S": "2 C at 1.73 and 1.75 Å (91° apart)", "Br": "2 H at 2.27 Å (70° apart)"}, "lowest_mixture_of_other_formulas": [{"formula": "C", "share_of_atoms": 0.3}, {"formula": "NH4Br", "space_group": "P-43m", "share_of_atoms": 0.24, "formation_energy_eV_per_atom": -0.6, "structure_is_from": "the Materials Project"}, {"formula": "(NH4)2S", "space_group": "Fm-3m", "share_of_atoms": 0.165, "formation_energy_eV_per_atom": -0.377, "structure_is_from": "OQMD"}, {"formula": "H2O", "space_group": "R-3", "share_of_atoms": 0.12, "formation_energy_eV_per_atom": -1.067, "structure_is_from": "the Materials Project"}, {"formula": "CH4", "space_group": "I-43m", "share_of_atoms": 0.1, "formation_energy_eV_per_atom": -0.258, "structure_is_from": "the Materials Project"}, {"formula": "(NH4)2S5", "space_group": "P2_1/c", "share_of_atoms": 0.075, "formation_energy_eV_per_atom": -0.3, "structure_is_from": "the Materials Project"}], "energy_above_that_mixture_meV_per_atom": 158}, "measured": ["Measured at an unlisted temperature: a = 7.507 Å, b = 8.430 Å, c = 9.139 Å, α = 73.22°, β = 85.38° and γ = 74.94° (Phukan and Baruah, New J. Chem., 2016; COD 7055614). The relaxed volume is 7.1% smaller. In the measured cell, the relaxed fractional coordinates put every atom but H within 0.26 Å of its measured place, and every H within 0.47 Å. A measured place of H is often rough, above all where it was found with X-rays, which hardly see H and put it too near the atom that it is bonded to."], "notes_on_the_results": {"notes": ["DFT reaches this structure both by itself and after a learned potential has taken the relaxation's first steps. No distortion of lower symmetry was looked for, except any that an order of spins or orbitals brings, so the crystal may be unstable against one.", "Its volume ends 7% smaller than in the measured structure from which it began. The calculation leaves out thermal and zero-point expansion.", "The strongest bonds, judged by their lengths, form separate C₁₆H₂₀N₄S₂ and H₂O groups and single Br atoms, and the shortest contact between those is H–O at 1.63 Å. Between atoms other than H it is O–N at 2.68 Å.", "No moments survive from a start with parallel spins.", "The band gap is direct, at the zone-boundary point k = (0.5, 0.5, 0). The valence bands are as high at the zone-boundary point k = (0.5, 0, 0), to within 0.01 eV. Here k is in the reciprocal axes of the conventional cell."]}, "run_times": {"relaxation_and_ground_state": ["The learned potential PET-MAD, first guess at the structure, which DFT may not use (50 atoms): 40 s on 4 vCPUs (AMD EPYC).", "r²SCAN+rVV10 single point, 2 runs (50 atoms, 18 k-points, spin-polarised): 11 s each on 16 vCPUs (AMD EPYC).", "r²SCAN+rVV10 relaxation, 3 runs (50 atoms): from 20 s (80 k-points, 2 steps) to 26 s (18 k-points, 13 steps) on 16 vCPUs (AMD EPYC), summing to 69 s.", "r²SCAN+rVV10 single point with band energies, 3 runs (50 atoms, 24 k-points): from 12 s (bands at 30 k-points) to 23 s (bands at 108 k-points) on 16 vCPUs (AMD EPYC), summing to 50 s.", "Together these used 40 vCPU-minutes."]}}